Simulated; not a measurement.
{"material": "amorphous Zr₂Al₂O₇", "defect": "Cl in place of O", "method": "These results are calculated by density functional theory, in the hybrid HSE06 unless a key names another functional. The film is modelled by 6 periodic cells, with no surface, which were chosen from 8 for a low energy and a wide gap. First the learned potential PET-MAD-S 1.6 quenched them from the melt at about 60 K/ps, with springs to keep hot anions from pairing. r²SCAN then aged each by keeping whichever of over 100 local disturbances lowered it, and r²SCAN+rVV10 relaxed it to zero stress. Plain r²SCAN then relaxed its atoms once more. Each site is a random O atom of a cell. The film only relaxes about the defect, and isn't melted or annealed with it, so an impurity that was there during growth may be bonded otherwise. Our plane-wave PAW DFT code relaxed each charge at fixed volume and spin, first in r²SCAN (500 eV) from distorted starts and from the neighbouring charges' structures, and then in HSE06 (450 eV) from the best of those, at Γ. Spin–orbit coupling and zero-point motion are left out. Charged cells have Kumagai and Oba's correction, and vertical levels that of Gake et al., both in our own code, with the film's dielectric constants from perturbation theory in r²SCAN, at Γ in one to three of its cells.", "known_error": "In our tests, mostly on vacancies, H and main-group guests in oxides and nitrides, a site's thermodynamic level in HSE06 moved by 0.05 eV in VASP at the same structures (root mean square), by 0.2 in a cell four times as large, and by 0.2 with 60% more starts, which moved a mean of six sites by 0.1. Most hardly moved, and a few by 1 eV or more. Those starts moved HSE06's vertical levels by 0.4 eV, and formation energies in both HSE06 and r²SCAN by 0.2, apart from two sites in Si₃N₄. Where we compared them, HSE06's gaps of such cells lay from about 1.5 eV under measured ones (SiO₂ and AlN) to about 1 over (Nb₂O₅), so whether a level near an edge is in a real film's gap isn't settled.", "check_against_measurements": "In HSE06, eleven vertical levels in amorphous oxides were 0.9 eV from measured absorption, photoemission and detrapping energies (root mean square), which misses our bar of 0.6, though an absorption also has the attraction that these leave out. The error in a change was 1.2 eV, against 2.1 for predicting none. HSE06's thermodynamic levels in two silicate glasses failed against redox potentials in melts: under 80% of pairs were in order, and changes were worse than predicting none. A melt compensates each charge and these cells don't, and the errors follow the defect's charge, by about 1 eV for each unit.", "definitions": "A level is the Fermi level at which two relaxed charges are equal in energy, whatever barrier lies between them. A vertical level keeps the atoms of its first charge, and has no attraction between electron and hole. Each method's edges are its own highest filled and lowest empty levels of the same cell with nothing added. They can be tail states, and they and the film's own traps can lie on the miscoordinated atoms that a fast quench leaves. U is the level at which a charge gains an electron less that at which it loses one. It is given only at sites where every carrier is on or beside the defect, so its mean needn't be the difference of the mean levels. A carrier counts as spread if under about half of it lies in a sphere of 15 atoms' volume. So small a cell can't hold a shallow, hydrogen-like state. A state with no unpaired electron is spin-restricted. Each method has its own state of each charge, which is the lowest that it found, except that one with a spread carrier has to be 0.7 eV lower to count, and one with a carrier trapped elsewhere 0.5 eV. Charges that weren't tried can be lower, as the film itself can trap further carriers. A bond is any contact within 0.45 Å of the covalent radii's sum that no third atom bridges at over 80°. Formation energies have the Fermi level at the method's own valence edge, and exchange atoms with Cl₂ molecules and O₂ molecules. They leave out what the glass itself gained, where undoing the defect shows a gain. An atom's spin or share is that in its Voronoi cell.", "charges_tried": ["+1", "0", "−1"], "site": "5 of 6", "place_angstrom": [2.25, 6.23, 8.94], "bonds_of_the_O_that_was_there_in_r2scan": "Al at 1.78, Al at 1.82, Al at 1.85 Å", "the_host_cells_atoms_by_number_of_bonds_in_r2scan": {"Al": {"4": 6, "5": 8, "6": 6}, "O": {"2": 1, "3": 45, "4": 22, "5": 2}, "Zr": {"5": 1, "6": 5, "7": 12, "8": 2}}, "structure_before_relaxing_made_from_the_r2scan_host": {"lattice_angstrom": [[10.869, -0.009, 0.049], [-0.009, 10.993, -0.006], [0.049, -0.006, 10.431]], "positions_angstrom": {"Al1": [4.54, 2.2, 2.85], "Al2": [7.23, 6.58, 1.4], "Al3": [8.77, 4.85, 7.53], "Al4": [7.01, 7.08, 8.87], "Al5": [2.07, 6.8, 0.19], "Al6": [7.71, 7.57, 6.02], "Al7": [2.4, 2.73, 5.15], "Al8": [10.61, 6.17, 1.85], "Al9": [3.78, 3.19, 8.09], "Al10": [0.81, 1.35, 6.95], "Al11": [2.2, 9.69, 9.17], "Al12": [6.32, 4.21, 2.94], "Al13": [1.89, 7.08, 7.37], "Al14": [0.9, 4.27, 7.18], "Al15": [6.48, 4.08, 9.86], "Al16": [10.73, 0.27, 9.33], "Al17": [2.63, 1.6, 0.32], "Al18": [9.0, 5.16, 4.29], "Al19": [6.86, 0.26, 3.56], "Al20": [4.09, 6.06, 8.89], "O21": [10.3, 10.08, 3.22], "O22": [1.22, 5.75, 6.29], "O23": [7.69, 0.36, 1.95], "O24": [5.91, 7.18, 5.48], "O25": [10.47, 1.78, 8.33], "O26": [1.42, 1.98, 3.73], "O27": [4.53, 3.98, 2.56], "O28": [4.63, 10.39, 7.67], "O29": [9.18, 8.86, 5.87], "O30": [0.25, 7.78, 7.9], "O31": [10.21, 2.39, 2.43], "O32": [8.55, 1.32, 4.14], "O33": [1.42, 8.1, 5.55], "O34": [4.32, 8.1, 2.23], "O35": [5.29, 10.44, 3.0], "O36": [7.63, 3.9, 8.44], "O37": [5.32, 7.36, 8.68], "O38": [1.88, 6.07, 2.02], "O39": [0.51, 9.73, 10.02], "O40": [10.82, 4.63, 1.04], "O41": [3.54, 6.63, 4.18], "O42": [6.42, 0.64, 5.35], "O43": [9.19, 2.91, 10.43], "O44": [3.74, 6.48, 6.97], "O45": [0.26, 7.19, 0.34], "O46": [8.87, 6.48, 2.0], "O47": [2.47, 8.55, 0.35], "O48": [7.41, 9.53, 4.18], "O49": [6.85, 8.86, 7.02], "O50": [2.08, 10.28, 2.38], "O51": [0.95, 1.31, 10.34], "O52": [6.52, 2.17, 9.91], "O53": [3.2, 10.86, 10.04], "O54": [3.78, 2.18, 9.52], "O55": [10.35, 4.6, 8.26], "O56": [3.42, 3.81, 6.41], "O57": [3.84, 1.22, 1.6], "O58": [3.95, 1.98, 4.45], "O59": [6.32, 2.14, 3.16], "O60": [8.75, 4.31, 5.85], "O61": [2.49, 1.23, 6.31], "O62": [0.74, 2.95, 6.05], "O63": [5.01, 1.94, 7.36], "O64": [8.09, 3.92, 3.42], "O65": [10.67, 5.2, 3.64], "O66": [2.02, 3.2, 0.94], "O67": [2.32, 4.39, 4.16], "O68": [6.96, 5.92, 10.2], "O69": [0.12, 7.64, 2.97], "O70": [9.61, 9.98, 8.11], "O71": [7.2, 0.06, 8.56], "O72": [9.12, 0.4, 10.19], "O73": [4.91, 4.48, 8.81], "O74": [3.83, 6.16, 0.27], "O75": [8.26, 1.65, 6.8], "O76": [1.89, 3.52, 8.45], "O77": [9.44, 9.06, 1.13], "O78": [1.17, 10.76, 7.96], "O79": [8.04, 6.51, 7.5], "O80": [5.61, 10.26, 0.19], "O81": [6.89, 3.91, 1.23], "O82": [6.0, 4.2, 4.88], "O83": [10.73, 0.31, 5.83], "O84": [6.07, 6.02, 2.65], "O85": [2.76, 8.61, 7.89], "O86": [4.41, 9.47, 5.24], "O87": [7.09, 8.33, 1.95], "O88": [8.47, 6.82, 4.56], "O89": [7.97, 8.31, 9.63], "Zr90": [5.14, 0.71, 9.17], "Zr91": [10.55, 0.92, 3.88], "Zr92": [4.37, 0.57, 5.95], "Zr93": [3.9, 10.02, 1.46], "Zr94": [7.96, 10.5, 6.7], "Zr95": [8.28, 1.89, 8.83], "Zr96": [4.37, 5.26, 5.45], "Zr97": [0.68, 9.19, 1.63], "Zr98": [0.15, 9.37, 6.51], "Zr99": [9.99, 8.29, 9.5], "Zr100": [1.05, 3.66, 2.59], "Zr101": [7.61, 10.09, 0.36], "Zr102": [0.35, 3.29, 9.92], "Zr103": [8.88, 8.44, 3.13], "Zr104": [4.71, 8.46, 6.99], "Zr105": [7.42, 2.65, 5.23], "Zr106": [8.27, 2.4, 1.75], "Zr107": [3.98, 5.94, 2.19], "Zr108": [5.53, 8.5, 3.76], "Zr109": [1.43, 6.46, 4.34], "Cl110": [2.25, 6.23, 8.94]}}, "gap_in_hse06_ev": 4.98, "gap_in_r2scan_ev": 3.8, "levels": [{"charges": "+1/0", "above_valence_edge_in_hse06_ev": 4.04, "below_conduction_edge_in_hse06_ev": 0.94, "above_valence_edge_in_r2scan_ev": 3.22, "notes_on_hse06": ["Here a carrier lies mainly on the film's atoms beyond the defect's first neighbours at charge 0, in a trap that the film has anyway or that the defect made."]}, {"charges": "0/−1", "above_valence_edge_in_hse06_ev": 4.41, "below_conduction_edge_in_hse06_ev": 0.57, "above_valence_edge_in_r2scan_ev": 4.09, "notes_on_hse06": ["Here a carrier lies mainly on the film's atoms beyond the defect's first neighbours at charge 0 and −1, in a trap that the film has anyway or that the defect made."]}], "states_in_hse06": [{"charge": "+1", "unpaired_electrons": 0, "lowest_of_the_charges_tried_at_fermi_levels": "below 4.04 eV", "formation_energy_in_hse06_ev": 0.7, "formation_energy_in_r2scan_ev": 1.47, "correction_included_in_hse06_ev": 0.24, "bonds_of_the_added_Cl": "Al at 2.23, Al at 2.44, Al at 2.44, Zr at 2.96 Å", "unpaired_electrons_tried_in_either_method": [0], "starts": {"HSE06": 2, "r²SCAN": 9}, "largest_force_ev_per_angstrom": 0.032, "relaxed_positions_of_atoms_that_moved_over_0.15_angstrom": {"Al5": [2.1, 6.92, 0.43], "Al13": [1.85, 7.13, 7.19], "Al14": [0.81, 4.13, 7.0], "Al20": [4.29, 6.05, 8.93], "O26": [1.47, 1.9, 3.58], "O41": [3.56, 6.45, 4.22], "O44": [3.71, 6.46, 7.12], "O55": [10.34, 4.46, 8.16], "O62": [0.64, 2.84, 5.84], "O67": [2.16, 4.32, 4.07], "O71": [7.14, 0.09, 8.41], "O76": [1.74, 3.06, 8.14], "O85": [2.78, 8.45, 8.09], "Zr96": [4.5, 5.31, 5.55], "Cl110": [1.9, 5.59, 9.09]}}, {"charge": "0", "unpaired_electrons": 1, "carriers": "some trapped elsewhere in the film", "lowest_of_the_charges_tried_at_fermi_levels": "above 4.04 eV and below 4.41 eV", "formation_energy_in_hse06_ev": 4.73, "formation_energy_in_r2scan_ev": 4.69, "bonds_of_the_added_Cl": "Al at 2.22, Al at 2.40, Zr at 3.18 Å", "atoms_with_most_spin": [{"atom": "Zr96", "spin": 0.48, "from_the_added_atom_angstrom": 4.3, "bonds": "O at 2.05, O at 2.08, O at 2.09, O at 2.15, O at 2.26, O at 2.79 Å"}, {"atom": "Zr107", "spin": 0.21, "from_the_added_atom_angstrom": 4.3, "bonds": "O at 2.01, O at 2.05, O at 2.06, O at 2.13, O at 2.17, O at 2.38, O at 2.59 Å"}], "other_minima": [{"uncorrected_energy_over_this_in_hse06_ev": 0.29, "unpaired_electrons": 1}, {"uncorrected_energy_over_this_in_hse06_ev": 0.45, "unpaired_electrons": 1}, {"uncorrected_energy_over_this_in_hse06_ev": 0.48, "unpaired_electrons": 1}], "unpaired_electrons_tried_in_either_method": [1], "starts": {"HSE06": 6, "r²SCAN": 21}, "largest_force_ev_per_angstrom": 0.014, "relaxed_positions_of_atoms_that_moved_over_0.15_angstrom": {"Al4": [7.03, 7.35, 8.62], "Al5": [2.17, 6.89, 0.48], "Al10": [0.94, 1.48, 7.03], "Al13": [1.83, 7.21, 7.13], "Al15": [6.57, 3.89, 9.89], "Al20": [4.91, 5.97, 9.61], "O27": [4.64, 3.79, 2.4], "O41": [3.44, 6.74, 4.21], "O44": [3.53, 6.74, 6.7], "O49": [6.87, 8.69, 7.18], "O62": [0.75, 2.97, 5.88], "O67": [2.41, 4.41, 3.95], "O68": [6.68, 6.02, 10.16], "O73": [5.02, 4.37, 8.96], "O74": [3.86, 6.21, 0.55], "O76": [1.78, 3.15, 8.21], "Zr96": [4.54, 5.39, 5.46], "Zr107": [3.88, 5.65, 2.54], "Cl110": [2.14, 5.75, 9.0]}}, {"charge": "−1", "unpaired_electrons": 2, "carriers": "some trapped elsewhere in the film", "lowest_of_the_charges_tried_at_fermi_levels": "above 4.41 eV", "formation_energy_in_hse06_ev": 9.14, "formation_energy_in_r2scan_ev": 8.78, "correction_included_in_hse06_ev": 0.0, "bonds_of_the_added_Cl": "Al at 2.21, Al at 2.38 Å", "atoms_with_most_spin": [{"atom": "Zr99", "spin": 0.55, "from_the_added_atom_angstrom": 4.0, "bonds": "O at 2.02, O at 2.06, O at 2.12, O at 2.17, O at 2.25, O at 2.40 Å"}, {"atom": "Zr96", "spin": 0.49, "from_the_added_atom_angstrom": 4.3, "bonds": "O at 2.05, O at 2.09, O at 2.10, O at 2.13, O at 2.24, O at 2.85 Å"}, {"atom": "Zr107", "spin": 0.2, "from_the_added_atom_angstrom": 4.4, "bonds": "O at 2.00, O at 2.05, O at 2.06, O at 2.13, O at 2.17, O at 2.33, O at 2.70 Å"}, {"atom": "Zr101", "spin": 0.12, "from_the_added_atom_angstrom": 7.0, "bonds": "O at 2.04, O at 2.06, O at 2.07, O at 2.14, O at 2.19, O at 2.38, O at 2.56 Å"}], "other_minima": [{"uncorrected_energy_over_this_in_hse06_ev": 0.08, "unpaired_electrons": 0}, {"uncorrected_energy_over_this_in_hse06_ev": 0.6, "unpaired_electrons": 0, "carriers": "on or beside the defect"}], "unpaired_electrons_tried_in_either_method": [0, 2], "starts": {"HSE06": 3, "r²SCAN": 27}, "largest_force_ev_per_angstrom": 0.038, "relaxed_positions_of_atoms_that_moved_over_0.15_angstrom": {"Al1": [4.62, 2.02, 2.84], "Al4": [7.0, 7.31, 8.63], "Al5": [2.17, 6.91, 0.53], "Al13": [1.84, 7.28, 7.12], "Al15": [6.57, 3.92, 9.89], "Al20": [4.86, 5.96, 9.63], "O27": [4.64, 3.73, 2.41], "O34": [4.22, 8.23, 2.31], "O44": [3.53, 6.77, 6.69], "O45": [0.34, 7.28, 0.49], "O49": [6.86, 8.68, 7.21], "O67": [2.4, 4.38, 3.95], "O68": [6.64, 5.96, 10.18], "O70": [9.54, 10.11, 8.07], "O73": [5.0, 4.37, 8.95], "O74": [3.85, 6.19, 0.59], "O76": [1.84, 3.27, 8.27], "O83": [10.87, 0.37, 5.82], "O89": [7.93, 8.2, 9.74], "Zr96": [4.57, 5.4, 5.48], "Zr107": [3.86, 5.57, 2.56], "Cl110": [2.15, 5.86, 9.01]}}]}